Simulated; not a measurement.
{"formula": "PtZnAl", "space_group": "Cmcm", "property": "electric field gradients and quadrupole couplings", "method": {"name": "r²SCAN", "program": "dft", "known_error": "These runs use's own PAW data, which differ from the ground state's."}, "notes": ["The gradients are for atoms at rest. Vzz is the tensor's principal value of largest size. A coupling is the size of eQVzz/h, for the isotope's tabulated quadrupole moment Q (Stone, IAEA, INDC(NDS)-0833, 2021).", "Spin–orbit coupling is left out, which can move the gradients at and beside Pt. In our tests it moved some heavy elements' by next to nothing, and Bi's in Bi₂Se₃ by over half.", "We haven't compared a gradient at Pt with measurement, so the known error doesn't cover it."], "caution": "Some of these results are doubtful; see the notes after them.", "structure": {"cell": {"a": 4.167, "b": 8.452, "c": 5.072}, "sites": [["Pt", "4c", 0, 0.3893, 0.25], ["Zn", "4a", 0, 0, 0], ["Al", "4c", 0, 0.7027, 0.25]], "relaxed_in": "r²SCAN", "starting_structure": "a calculated one from the Alexandria database"}, "values": {"sites": {"Pt": {"Vzz_1e21_V_per_m2": -3.94, "asymmetry": 0.02, "Vzz_axis": "along a"}, "Zn": {"Vzz_1e21_V_per_m2": 9.82, "asymmetry": 0.23, "isotope": "67Zn", "quadrupole_coupling_size_MHz": 29.0, "highest_NQR_line_MHz": 8.6}, "Al": {"Vzz_1e21_V_per_m2": -0.53, "asymmetry": 0.61, "isotope": "27Al", "quadrupole_coupling_size_MHz": 1.89, "highest_NQR_line_MHz": 0.534}}}, "ground_state": {"method": "r²SCAN", "program": "dft", "energy_above_hull_meV_per_atom": 111, "magnetic_order": "none"}, "notes_on_the_results": {"notes": ["At Pt, a coarser mesh of k-points changes the gradient by 10%.", "By Löwdin's projections in the DFT code, Pt's d orbitals hold 9.17 electrons, and dxy + dx²−y² − (dxz + dyz)/2 − dz² is 0.00, with z along the axis of Vzz. These counts move charge from anions to cations, so they compare only between sites with like neighbours, and to about 0.03 electron. A positive imbalance makes Vzz more positive, but uneven p orbitals, which aren't counted, often outweigh it.", "The gradient at Pt is what is left of large parts that cancel.", "At Zn and Al, a coarser mesh of k-points may change the gradient by up to a quarter, or by 0.04 × 10²¹ V/m² where it is small."]}, "run_times": {"this_property": ["r²SCAN single point with electric field gradients (6 atoms, 4,680 k-points): 39 s on 4 vCPUs (Intel Xeon).", "r²SCAN single point with electric field gradients on a coarser k-mesh as a check (6 atoms, 2,160 k-points): 53 s on 4 vCPUs (Intel Xeon).", "r²SCAN single point (6 atoms, 960 k-points): 30 s on 4 vCPUs (Intel Xeon).", "Together these used 8.1 vCPU-minutes."]}}